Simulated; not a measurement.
{"formula": "FrBiSe2", "space_group": "R-3m", "property": "relaxed structure and formation energy", "method": {"name": "r²SCAN+rVV10", "program": "dft", "known_error": "On compounds with a large volume per atom in our tests, it missed measured formation enthalpies by 0.06 eV per atom and volumes by 1.7% on average."}, "notes": ["A learned potential took the relaxation's first steps, and DFT finished it. No distortion of lower symmetry was looked for, except any that an order of spins or orbitals brings, so the crystal may be unstable against one.", "The values with spin–orbit coupling rest on a further run, with no atom moved. All the others leave it out. In our tests on four compounds of Pb, formation energies lay 0.12 eV per atom below measured enthalpies on average without the coupling, and 0.03 below with it.", "The hull is built from a list of measured and predicted phases of these elements, in the same method. Most of those were relaxed by a learned potential and then loosely by DFT, which in a few left the potential's cell as it was.", "Rough estimates, from structures that learned potentials relaxed, put some other structures of this formula higher, and DFT didn't calculate them.", "Nearly all the compounds of Fr from which the hull is built are copies of like elements' compounds, so a missing competing phase is likelier than usual.", "Francium has no stable isotope, so this crystal is radioactive.", "Without spin–orbit coupling, the gap in r²SCAN+rVV10 of a compound of Pb, Bi or Po can be far wider than the real one, as it is in PbTe and Bi₂Te₃.", "With spin–orbit coupling a gap in r²SCAN+rVV10 is usually too narrow, so it needn't be nearer the real one than the gap without."], "structure": {"cell": {"a": 4.316, "c": 25.538}, "sites": [["Fr", "3a", 0, 0, 0], ["Bi", "3b", 0, 0, 0.5], ["Se", "6c", 0, 0, 0.2301]], "relaxed_in": "r²SCAN+rVV10", "before_relaxation": {"source": "a guess, made by putting other elements into another crystal's structure, with its cell estimated from like compounds, by learned potentials and a fit to DFT's volumes", "space_group": "R-3m", "cell": {"a": 4.412, "c": 25.314}, "sites": [["Fr", "3a", 0, 0, 0], ["Bi", "3b", 0, 0, 0.5], ["Se", "6c", 0, 0, 0.2312]]}}, "values": {"formation_energy_eV_per_atom": -0.883, "energy_above_hull_meV_per_atom": 0, "band_gap_eV": 1.28, "gap_is_direct": false, "least_direct_gap_eV": 1.62, "density_g_per_cm3": 7.13, "volume_Å3_per_atom": 34.33, "magnetic_order": "none", "formation_energy_with_spin_orbit_eV_per_atom": -0.811, "band_gap_with_spin_orbit_eV": 0.82, "least_direct_gap_with_spin_orbit_eV": 1.09, "dimensions_of_bonding": 3, "is_polar": false, "nearest_neighbours_Å": {"Bi–Se": 2.97, "Fr–Se": 3.63}, "neighbours": {"Fr": "6 Se at 3.63 Å", "Bi": "6 Se at 2.97 Å [BiSe₆ octahedron, angles 87 to 93°]", "Se": "3 Bi at 2.97 Å and 3 Fr at 3.63 Å"}, "lowest_mixture_of_other_formulas": [{"formula": "Fr2Bi4Se7", "space_group": "P2_1/m", "share_of_atoms": 0.65, "formation_energy_eV_per_atom": -0.739, "structure_is_by_analogy": true}, {"formula": "Fr3BiSe3", "space_group": "P2_13", "share_of_atoms": 0.35, "formation_energy_eV_per_atom": -1.087, "structure_is_by_analogy": true}], "energy_above_that_mixture_meV_per_atom": -22}, "notes_on_the_results": {"notes": ["Through its 6 Se, Bi shares edges with 6 Bi. That count leaves out Fr.", "The formation energy is relative to bcc Fr (a calculated form, as the solid has never been made), rhombohedral Bi and trigonal Se.", "The relaxed crystal is itself among the listed phases, one built by analogy with a form of KBiSe₂.", "No moments survive from a start with parallel spins.", "The band gap is indirect, from a point near k = (0.23, 0.23, 1.5) to the zone-boundary point k = (0, 0, 1.5). The least direct gap lies at the zone-boundary point k = (0, 0, 1.5). Here k is in the reciprocal axes of the conventional cell."]}, "run_times": {"relaxation_and_ground_state": ["The learned potential PET-MAD, first guess at the structure, which DFT may not use (4 atoms): 12 s on 4 vCPUs (AMD EPYC).", "r²SCAN+rVV10 single point, 3 runs (4 atoms): from 16 s (49 k-points) to 31 s (81 k-points, spin-polarised) on 4 vCPUs (Intel Xeon), summing to 67 s.", "r²SCAN+rVV10 relaxation (4 atoms, 81 k-points, 6 steps): 57 s on 4 vCPUs (Intel Xeon).", "r²SCAN+rVV10 single point with band energies, 2 runs (4 atoms, 81 k-points): 14 s (bands at 29 k-points) and 20 s (bands at 51 k-points) on 4 vCPUs (Intel Xeon).", "r²SCAN+rVV10+SOC single point with band energies (4 atoms, 49 k-points, bands at 10 k-points): 62 s on 4 vCPUs (Intel Xeon).", "r²SCAN+rVV10+SOC single point with band energies (4 atoms, 49 k-points, with a search for the band edges over many further k-points): 65 s on 16 vCPUs (Intel Xeon).", "Together these used 33 vCPU-minutes."]}}